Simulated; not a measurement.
{"formula": "Ca3Rh", "space_group": "P6_3/m", "property": "relaxed structure and formation energy", "method": {"name": "r²SCAN", "program": "dft", "known_error": "On alloys and other crystals with few anions or none in our tests, it missed measured formation enthalpies by 0.05 eV per atom and volumes by 1.5% on average. Its competing phases and elements may have used any of our builds. Put on one zero, their energies agreed within 0.13 meV per atom in nine of ten, but about one magnetic run in fifty ended in another state."}, "notes": ["A learned potential took the relaxation's first steps, and DFT finished it. No distortion of lower symmetry was looked for, except any that an order of spins or orbitals brings, so the crystal may be unstable against one.", "The hull is built from a list of measured and predicted phases of these elements, in the same method. Most of those were relaxed by a learned potential and then loosely by DFT, which in a few left the potential's cell as it was.", "In our tests the cohesive energies of 22 transition metals missed by 0.4 eV per atom on average, and a compound carries its elements' errors in proportion.", "The states at the Fermi level are averaged over about 0.1 eV.", "The formation energy is relative to fcc Ca and fcc Rh."], "structure": {"cell": {"a": 7.902, "c": 4.447}, "sites": [["Ca", "6h", 0.3945, 0.091, 0.25], ["Rh", "2c", "1/3", "2/3", 0.25]], "relaxed_in": "r²SCAN", "before_relaxation": {"source": "a calculated one from the Open Quantum Materials Database", "space_group": "P6_3/m", "cell": {"a": 7.791, "c": 4.508}, "sites": [["Ca", "6h", 0.3902, 0.0891, 0.25], ["Rh", "2c", "1/3", "2/3", 0.25]]}}, "values": {"formation_energy_eV_per_atom": -0.278, "energy_above_hull_meV_per_atom": 26, "cohesive_energy_eV_per_atom": 3.2, "band_gap_eV": 0.0, "states_at_fermi_level_per_eV_per_atom": 0.41, "unenhanced_sommerfeld_coefficient_mJ_per_K2_per_mol_of_atoms": 0.96, "density_g_per_cm3": 3.08, "volume_Å3_per_atom": 30.06, "magnetic_order": "none", "dimensions_of_bonding": 3, "is_polar": false, "nearest_neighbours_Å": {"Ca–Rh": 3.02}, "neighbours": {"Ca": "3 Rh (2 at 3.02 and 1 at 3.14 Å) and 8 Ca (2 at 3.49, 2 at 3.54 and 4 at 3.60 Å)", "Rh": "9 Ca (6 at 3.02 and 3 at 3.14 Å) [tricapped trigonal prism]"}, "lowest_mixture_of_other_formulas": [{"formula": "Ca5Rh2", "space_group": "C2/c", "share_of_atoms": 0.7, "formation_energy_eV_per_atom": -0.333, "structure_is_from": "Alexandria"}, {"formula": "Ca5Rh", "space_group": "Pnma", "share_of_atoms": 0.3, "formation_energy_eV_per_atom": -0.215, "structure_is_from": "the Materials Project"}], "energy_above_that_mixture_meV_per_atom": 20}, "notes_on_the_results": {"notes": ["The crystal lies 26 meV per atom above another structure of this formula, one built by analogy with a form of Eu₃Rh, in space group Pnma. That structure has a formation energy of −0.305 eV per atom and 29.6 Å³ per atom, and is listed with 16 atoms in its primitive cell. On its own mesh of k-points, that structure's gap is zero in r²SCAN.", "No moments survive from a start with parallel spins."]}, "run_times": {"relaxation_and_ground_state": ["The learned potential PET-MAD, first guess at the structure, which DFT may not use (8 atoms): 40 s on 4 vCPUs (AMD EPYC).", "r²SCAN single point, 4 runs (8 atoms): from 9 s (200 k-points, light settings) to 17 s (539 k-points) on 4 vCPUs (Intel Xeon), summing to 52 s.", "r²SCAN relaxation (8 atoms, 225 k-points, 5 steps): 9 s on 16 vCPUs (Intel Xeon).", "r²SCAN single point with band energies (8 atoms, 225 k-points, bands at 138 k-points): 15 s on 16 vCPUs (Intel Xeon).", "Together these used 13 vCPU-minutes."]}}